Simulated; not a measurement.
{"formula": "TaP", "space_group": "I4_1md", "property": "phonon-limited electrical resistivity", "method": {"name": "An attempt at harmonic phonons and their coupling to the electrons by linear response in PBEsol, with spin–orbit coupling, and then at the Boltzmann equation, whose result our own script scales to the converged plasma energy", "program": "dft"}, "notes": ["The second relaxation has no spin–orbit coupling.", "It's in PBEsol since we don't run r²SCAN's linear response with spin–orbit coupling."], "caution": "Some of these results are doubtful; see the notes after them.", "structure": {"cell": {"a": 3.324, "c": 11.391}, "sites": [["Ta", "4a", 0, 0, 0], ["P", "4a", 0, 0, 0.4168]], "relaxed_in": "r²SCAN", "starting_structure": "a calculated one from the Materials Project"}, "values": {"resistivity_300K_microohm_cm": null}, "measured": ["The measured resistivity is 77.98 μΩ cm, in the basal plane, at 300 K, by electrical transport measurements, on a single crystal (Du et al., arXiv:1507.05246, 2015).", "A measured resistivity includes scattering by defects, and in a magnet by spins."], "ground_state": {"method": "r²SCAN", "program": "dft", "energy_above_hull_meV_per_atom": 0, "magnetic_order": "none"}, "notes_on_the_results": {"notes": ["No value is given. It is a semimetal or a poor metal, with a plasma energy of 0.6 eV in PBEsol, whose few carriers depend too much on the functional and the mesh.", "The run's numbers follow all the same. They may be far off.", "The DFT code relaxed the crystal again in PBEsol, where its volume is 1.9% smaller. Linear response gave its harmonic phonons and their coupling to the electrons, with spin–orbit coupling, on a mesh that stands for a supercell 11 Å wide. The electrons' smearing of 0.4 eV, with which the phonons were calculated, can hide a weak charge-density wave. For the sums over the Fermi surface, the phonons and their coupling were interpolated onto a much denser mesh.", "By the Boltzmann equation, phonons give a perfect crystal 22.7 μΩ cm at 300 K, as the inverse of its mean conductivity. It is 19.9 in the plane of a and b, and 31.5 along c.", "Carriers, in PBEsol: a plasma energy of 0.61 eV, 0.02 states per eV per atom at the Fermi level, and a root mean square speed of 0.32 × 10⁶ m/s. The plasma energy is a root mean square over directions. It is 0.705 in the plane of a and b, and 0.322 along c. The density of states is averaged over much less than 0.1 eV, and a mean over that range differs from it.", "Scattering: λ = 0.01, and λ_tr = 0.01 with each collision counted by how much it turns the current. Half of λ_tr comes from phonons under 21.1 meV. The lifetime, by Drude's formula, is 589 fs.", "In μΩ cm, the resistivity is 1207 λ_tr over the square of the plasma energy in eV, times 0.88 for how fully 300 K excites the phonons, and times 0.58 for the rest: the current favours the states that scatter least, and the bands change within kT of the Fermi level. With only the temperature and the phonons' excitation changed, as in Ziman's formula, it rises by 0.413% per K at 300 K, and falls to 2.44 μΩ cm at 77 K, where that formula errs high. Half of the resistivity at 77 K comes from phonons under 17.3 meV.", "The mean free path, weighted by the current, is 113 nm. A square wire 8 nm wide along a, the best of three directions at right angles, would have 138 μΩ cm, if its walls scatter every electron diffusely. Wires in other directions may differ: in our two tests on cubic metals, they gave up to 7% more in NiAl, and about twice as much in ReO₃.", "By Drude's formula, the resistivity is scaled from the plasma energy on the Fermi surface's mesh to the converged one. The mean free path isn't scaled, and its change with the mesh isn't given. With an eighth of the points on the mesh for the Fermi surface, the resistivity comes out 4% higher, and changes by up to 9% along single directions, and the wire's differs by 1%. That is usually mostly the coarser mesh's own error, and no error bar. The full mesh's density of states is within 3% of the converged one. The phonons' own mesh wasn't refined. The phonons were calculated directly at none of the wavevectors that would double the primitive cell, so an instability there could be missed.", "The remaining notes are on the crystal's structure and ground state.", "The ground state's bands, in r²SCAN, touch or overlap only slightly, and that functional can close a real gap."], "on_the_method": {"known_error": "In our tests on 16 heavy metals it gave 0.6 to 1.3 times the measured resistivities, and typically 0.85 times. Those runs had passed the checks that this one failed."}}, "run_times": {"this_property": ["PBEsol single point (4 atoms, 147 k-points): 4 s on 4 vCPUs (AMD EPYC).", "PBEsol relaxation, 3 runs (4 atoms, 5 steps): from 7 s (288 k-points) to 16 s (3,200 k-points) on 4 vCPUs (AMD EPYC), summing to 30 s.", "PBEsol+SOC DFPT electron–phonon coupling with its ground state, Boltzmann resistivity and Eliashberg equations (4 atoms, 675 k-points, 25-point q-mesh, 12,800-point fine k- and q-mesh): 2.4 h on 60 vCPUs (Intel Xeon).", "Together these used 142 vCPU-hours."]}}